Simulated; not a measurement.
{"formula": "Mg8RuCu2", "space_group": "Immm", "property": "Bader charges", "method": {"name": "r²SCAN, with Bader's analysis of the density", "program": "our DFT code", "known_error": "In our tests on over 100 crystals, our DFT code's and VASP's mean charges of an element differed by 0.01 e in the median, and by about 0.3 e at most, in perchlorates, where our DFT code's match a calculation with all the electrons."}, "notes": ["Sites are numbered by element in the order of the structure's list, and are given only where an element's atoms differ by 0.05 e or more.", "A Bader charge is not an oxidation state: in a salt it's usually smaller, and in an alloy it also counts how the atoms share the space.", "Our own script averages the atoms' charges, and gives any maximum of the density on a bond between two like atoms of a non-metal or metalloid to those atoms.", "Electrons between the atoms, as in an electride, count as an atom's unless the density has a maximum there."], "caution": "The crystal's structure or ground state is in some doubt; see the notes after the results.", "values": {"mean_charges_e": {"Mg": 1.41, "Ru": -5.22, "Cu": -3.05}, "charges_of_unlike_sites_e": {"Mg1": 1.36, "Mg2": 1.46, "Mg3": 1.42}, "mean_basin_volumes_Å3": {"Mg": 7.5, "Ru": 57.2, "Cu": 40.6}}, "structure": {"cell": {"a": 4.408, "b": 7.427, "c": 12.12}, "sites": [["Mg", "4g", 0, 0.3065, 0], ["Mg", "4i", 0, 0, 0.1393], ["Mg", "8l", 0, 0.2196, 0.3463], ["Ru", "2b", 0, 0.5, 0.5], ["Cu", "4j", 0.5, 0, 0.2983]], "relaxed_in": "r²SCAN", "starting_structure": "a calculated one from the Alexandria database"}, "ground_state": {"method": "r²SCAN", "program": "our DFT code", "energy_above_hull_meV_per_atom": 71, "magnetic_order": "none"}, "notes_on_the_results": {"notes": ["The remaining notes are on the crystal's structure and ground state.", "The crystal's relaxation moved far from the starting structure.", "The crystal's relaxation began in space group C2/m with 11 atoms in the primitive cell, and ended within 0.03 Å of the higher symmetry of space group Immm."]}, "run_times": {"this_property": ["Our DFT code, r²SCAN single point with Bader charges (11 atoms, 432 k-points): 23 s on 16 vCPUs (Intel Xeon)."]}}